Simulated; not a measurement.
{"formula": "K8Bi2Se", "space_group": "Immm", "property": "effective masses", "method": {"name": "r²SCAN+rVV10 without spin–orbit coupling or phonons, as the bare bands' conductivity masses, averaged over each edge's carriers at 300 K", "program": "The DFT code and BoltzTraP2 26.3.1", "known_error": "In our tests on two lead chalcogenides, of whose gaps spin–orbit coupling takes much, masses without it were about four times the measured ones or more."}, "notes": ["A carrier's mass is the harmonic mean over directions.", "The distance to the next band is the least at one k-point, among the states within 0.1 eV of the edge.", "Coordinates of k are in the reciprocal axes of the conventional cell.", "The remaining notes are on the crystal's structure and ground state.", "The ground state's two gaps alone don't show whether spin–orbit coupling has inverted the bands.", "Without spin–orbit coupling, the gap in r²SCAN+rVV10 of a compound of Pb, Bi or Po can be far wider than the real one, as it is in PbTe and Bi₂Te₃.", "With spin–orbit coupling a gap in r²SCAN+rVV10 is usually too narrow, unless the bands are inverted, so it needn't be nearer the real one than the gap without."], "caution": "Some of these results are doubtful; see the notes after them.", "values": {"electron_mass_mₑ": 0.16, "electron_masses_by_direction_mₑ": {"along a": 0.15, "along b": 0.16, "along c": 0.18}, "electron_density_of_states_mass_mₑ": 0.15, "effective_density_of_conduction_states_at_300_K_per_cm3": 1.5e+18, "conduction_bottom_at": "Γ", "distance_to_the_next_conduction_band_eV": 1.33, "hole_mass_mₑ": 2.1, "hole_masses_by_direction_mₑ": {"along a": 1.0, "along c": 4.5, "along b": 4.9}, "hole_density_of_states_mass_mₑ": 3.5, "effective_density_of_valence_states_at_300_K_per_cm3": 1.6e+20, "valence_top_at": "zone-boundary point k = (0, 0, 1)", "distance_to_the_next_valence_band_eV": 0.01}, "structure": {"cell": {"a": 5.989, "b": 7.945, "c": 18.124}, "sites": [["K", "4g", 0, 0.2562, 0], ["K", "4i", 0, 0, 0.2], ["K", "8l", 0, 0.2464, 0.3592], ["Bi", "4j", 0.5, 0, 0.3242], ["Se", "2b", 0, 0.5, 0.5]], "relaxed_in": "r²SCAN+rVV10", "starting_structure": "a calculated one from the Alexandria database"}, "ground_state": {"method": "r²SCAN+rVV10", "program": "dft", "energy_above_hull_meV_per_atom": 21, "magnetic_order": "none"}, "notes_on_the_results": {"notes": ["Spin–orbit coupling, which is left out, takes much of HSE06's gap, so the real masses may be far from these, and even several times lighter.", "Spin–orbit coupling may invert these bands, which would make these masses false."]}, "run_times": {"this_property": ["r²SCAN+rVV10 single point with band energies, 6 runs (11 atoms, 48 k-points): from 7 s (bands at 105 k-points) to 42 s (bands at 257 k-points) on 16 vCPUs, summing to 2.2 min.", "BoltzTraP2, band interpolation and Boltzmann transport (11 atoms, 5 bands, 548 irreducible k-points): 11 s on 4 vCPUs (Intel Xeon).", "Together these used 37 vCPU-minutes."]}}